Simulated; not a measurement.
{"formula": "Ag3ReCl7", "space_group": "Cm", "property": "relaxed structure and formation energy", "method": {"name": "r²SCAN+rVV10", "program": "dft"}, "notes": ["DFT took every step of the relaxation. No distortion of lower symmetry was looked for, except any that an order of spins or orbitals brings, so the crystal may be unstable against one.", "The values with spin–orbit coupling rest on a further run, with no atom moved and the spins started along c. All the others leave it out.", "The hull is built from a list of measured and predicted phases of these elements, in the same method. Most of those were relaxed by a learned potential and then loosely by DFT, which in a few left the potential's cell as it was.", "In our tests the cohesive energies of 22 transition metals missed by 0.4 eV per atom on average, and a compound carries its elements' errors in proportion.", "A label such as Ag1 counts that element's sites, in the structure's order.", "The formation energy is relative to fcc Ag, hcp Re and Cl₂ molecules.", "Our list of phases has no other structure of this formula, so none was compared.", "Its gap is called direct or indirect in the zone of the magnetic cell, which is twice as large as the crystal's primitive cell and folds its bands.", "Without a U, the gap in r²SCAN+rVV10 of a compound with moments on an open d shell can be several times too narrow.", "With spin–orbit coupling a gap in r²SCAN+rVV10 is usually too narrow, so it needn't be nearer the real one than the gap without.", "The magnetic orders were compared without spin–orbit coupling, which is strong on Re, and can change which is lowest.", "r²SCAN+rVV10 can choose the wrong magnetic order, or give one to a crystal that really has none."], "caution": "Some of these results are doubtful; see the notes after them.", "values": {"formation_energy_eV_per_atom": -0.744, "energy_above_hull_meV_per_atom": 55, "cohesive_energy_eV_per_atom": 3.17, "band_gap_eV": 1.58, "gap_is_direct": false, "least_direct_gap_eV": 1.71, "density_g_per_cm3": 4.78, "volume_Å3_per_atom": 23.93, "magnetic_order": "antiferromagnetic", "kind_of_order_is_decided_in_this_method": true, "net_moment_μB_per_formula_unit": 0.0, "formation_energy_with_spin_orbit_eV_per_atom": -0.735, "band_gap_with_spin_orbit_eV": 1.42, "dimensions_of_bonding": 3, "is_polar": true, "nearest_neighbours_Å": {"Re–Cl": 2.3, "Ag–Cl": 2.46}, "neighbours": {"Ag1": "5 Cl (1 at 2.46, 2 at 2.62 and 2 at 3.22 Å) [2 more Cl at 3.41 Å]", "Ag2": "4 Cl (1 at 2.57, 2 at 2.60 and 1 at 2.72 Å) and 1 Ag at 2.89 Å [AgCl₄, with angles of 77 to 133°]", "Re": "6 Cl at 2.30 to 2.40 Å [ReCl₆ octahedron]", "Cl1": "3 Ag (1 at 2.46 and 2 at 2.57 Å)", "Cl2": "1 Re at 2.30 Å", "Cl3 and Cl4": "1 Re at 2.38 to 2.40 Å and 2 Ag at 2.60 to 2.72 Å", "Cl5": "1 Re at 2.35 Å and 2 Ag at 2.60 and 3.22 Å"}, "shortest_distances_of_other_pairs_Å": {"Ag–Re": 3.8}, "lowest_mixture_of_other_formulas": [{"formula": "Ag2ReCl6", "space_group": "R-3", "share_of_atoms": 0.818, "formation_energy_eV_per_atom": -0.827, "structure_is_from": "the Materials Project"}, {"formula": "AgCl", "space_group": "Fm-3m", "share_of_atoms": 0.182, "formation_energy_eV_per_atom": -0.673, "structure_is_from": "the Materials Project"}], "energy_above_that_mixture_meV_per_atom": 55}, "structure": {"cell": {"a": 11.182, "b": 7.059, "c": 7.835, "beta": 121.66}, "sites": [["Ag", "2a", 0, 0, 0], ["Ag", "4b", -0.0482, 0.205, 0.4196], ["Re", "2a", 0.6024, 0, -0.1057], ["Cl", "2a", 0.1203, 0, 0.3684], ["Cl", "2a", 0.5772, 0, 0.167], ["Cl", "2a", 0.6293, 0, 0.6119], ["Cl", "4b", -0.0748, 0.2623, 0.7262], ["Cl", "4b", 0.2712, 0.2572, 0.038]], "relaxed_in": "r²SCAN+rVV10", "before_relaxation": {"source": "a calculated one from the Alexandria database", "space_group": "Cm", "cell": {"a": 12.044, "b": 8.097, "c": 7.135, "beta": 117.16}, "sites": [["Ag", "2a", 0, 0, 0], ["Ag", "4b", 0.0405, 0.2488, 0.4731], ["Re", "2a", 0.655, 0, 0.0338], ["Cl", "2a", 0.1364, 0, 0.3954], ["Cl", "2a", 0.5353, 0, 0.2269], ["Cl", "2a", 0.7516, 0, 0.8089], ["Cl", "4b", 0.0112, 0.2893, 0.8095], ["Cl", "4b", 0.2849, 0.2921, 0.243]]}}, "notes_on_the_results": {"notes": ["The crystal's relaxation moved far from the starting structure.", "Through its 5 Cl, Ag1 shares edges with 2 Ag and 1 Re, and corners with 2 Ag (Ag–Cl–Ag 120°) and 2 Re. Through its 4 Cl, Ag2 shares edges with 1 Ag and 1 Re, and corners with 3 Ag (Ag–Cl–Ag 69 to 120°) and 1 Re. Through its 6 Cl, Re shares edges with 3 Ag, and corners with 4 Ag.", "Started from a learned potential's guess instead, DFT relaxes the crystal into another form, which isn't clearly lower."], "on_the_method": {"known_error": "On compounds with a large volume per atom in our tests, it missed measured formation enthalpies by 0.06 eV per atom and volumes by 1.7% on average. Its competing phases and elements may have used any of our builds. Put on one zero, their energies agreed within 0.13 meV per atom in nine of ten, but about one magnetic run in fifty ended in another state."}}, "run_times": {"relaxation_and_ground_state": ["The learned potential PET-MAD, first guess at the structure, which DFT may not use (11 atoms): 13 s on 4 vCPUs (AMD EPYC).", "r²SCAN+rVV10 single point, 10 runs (11 atoms): from 12 s (36 k-points, light settings) to 48 s (36 k-points, spin-polarised) on 4 vCPUs (Intel Xeon), summing to 4.2 min.", "r²SCAN+rVV10 single point, 20 runs (spin-polarised): from 11 s (22 atoms, 18 k-points, light settings) to 67 s (22 atoms, 90 k-points) on 16 vCPUs (Intel Xeon), summing to 7.6 min.", "r²SCAN+rVV10 relaxation, 4 runs (11 atoms, spin-polarised): from 8 s (24 k-points, 2 steps) to 33 s (24 k-points, 15 steps) on 16 vCPUs (Intel Xeon), summing to 80 s.", "r²SCAN+rVV10 single point with band energies, 4 runs (22 atoms, spin-polarised): from 28 s (12 k-points, bands at 14 k-points) to 3.6 min (90 k-points, bands at 81 k-points) on 16 vCPUs (Intel Xeon), summing to 7.3 min.", "r²SCAN+rVV10+SOC single point with band energies, 2 runs (22 atoms, 12 k-points): 43 s (bands at 14 k-points) and 98 s (with a search for the band edges over many further k-points) on 16 vCPUs (Intel Xeon).", "Together these used 5.2 vCPU-hours."]}}